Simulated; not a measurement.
{"formula": "La2Al3Ge", "space_group": "Pmm2", "property": "plasma frequency and Fermi velocity", "method": {"name": "r²SCAN", "program": "The DFT code and BoltzTraP2 26.3.1", "known_error": "In our tests on 28 metals, its plasma frequencies missed the measured ones by 13% in the median and were mostly too high, most of all in the magnets Fe and FeSn, at 1.7 and 2.6 times the measured."}, "notes": ["BoltzTraP2 interpolated the bands from 600 irreducible k-points. The sums over the Fermi surface are at 300 K, without spin–orbit coupling. The plasma frequency is Drude's, unscreened. All electrons are taken to have one mean free path λ, which isn't calculated. Correlations that make electrons heavier are left out."], "caution": "The crystal's structure or ground state is in some doubt; see the notes after the results.", "structure": {"cell": {"a": 4.371, "b": 4.468, "c": 7.57}, "sites": [["La", "1a", 0, 0, 0], ["La", "1c", 0.5, 0, 0.4888], ["Al", "1b", 0, 0.5, 0.3279], ["Al", "1b", 0, 0.5, 0.6637], ["Al", "1d", 0.5, 0.5, 0.8292], ["Ge", "1d", 0.5, 0.5, 0.1592]], "relaxed_in": "r²SCAN", "starting_structure": "a calculated one from the Alexandria database"}, "values": {"plasma_frequency_eV": 3.17, "rms_fermi_velocity_1e5_m_per_s": 4.91, "resistivity_times_mean_free_path_1e-16_ohm_m2": 25.3, "lowest_plasma_frequency_eV": 2.79, "highest_plasma_frequency_eV": 3.57, "resistivity_times_mean_free_path_along_best_axis_1e-16_ohm_m2": 19.5, "resistivity_times_mean_free_path_along_worst_axis_1e-16_ohm_m2": 32.5}, "ground_state": {"method": "r²SCAN", "program": "dft", "energy_above_hull_meV_per_atom": 2, "magnetic_order": "none"}, "notes_on_the_results": {"notes": ["The plasma frequency is 3.57 eV along a, 3.10 along c and 2.79 along b, with a root mean square of 3.17. On their own k-mesh, these sums have 0.39 states per eV and atom at the Fermi level.", "The resistivity times λ is 19.5 × 10⁻¹⁶ Ω m² along a, 27.3 along c and 32.5 along b, with a harmonic mean of 25.3.", "The remaining notes are on the crystal's structure and ground state.", "Learned potentials relaxed some other structures of this formula and put them higher, and DFT didn't calculate them, so one may still be lower."]}, "run_times": {"this_property": ["r²SCAN single point with band energies (6 atoms, 294 k-points, bands at 100 k-points): 20 s on 4 vCPUs (AMD EPYC).", "r²SCAN single point with band energies, 4 runs (6 atoms, 294 k-points): from 8 s (bands at 252 k-points) to 18 s (bands at 600 k-points) on 16 vCPUs (AMD EPYC), summing to 46 s.", "BoltzTraP2, band interpolation and Boltzmann transport, 3 runs (6 atoms, 4 bands): from 4 s (100 irreducible k-points) to 6 s (600 irreducible k-points) on 4 vCPUs (AMD EPYC), summing to 15 s.", "Together these used 15 vCPU-minutes."]}}